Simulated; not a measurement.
{"formula": "PbGa2ZrCl8", "space_group": "P2/m", "property": "orbital make-up of the electronic states", "method": {"name": "r²SCAN+rVV10, with Löwdin's projections of the states", "program": "our DFT code", "known_error": "In our tests on 61 crystals, our DFT code and VASP agreed within 0.05 eV on a centre and 1 point on a share nine times in ten, but another choice of orbitals often changes a share by 10 to 60% of itself, and typically moves a centre by 0.1 eV, or by 0.3 for an early metal's d and 0.7 for a metal's p."}, "notes": ["Our DFT code projects the states on free atoms' orbitals, made orthogonal by Löwdin's method, and our own script averages over energy, so counts and shares are approximate.", "A shell's centre is the mean energy of the middle 80% of its filled states, over all its element's atoms, and its marks are the means around their 10% and 90% points. Its count includes its share of the bonds, so a formally empty shell has one too.", "Energies are from the valence-band top, and states are counted down to −17 eV. A shell may have gaps between its marks, so its centre is a mean and needn't be a level. Weight in a distant band can pull a mark far out, and the centre too.", "The shares of the highest filled and the lowest empty state are means over any states that are degenerate with them. Those within 0.3 eV can differ, since a flatter band nearby can outweigh that state.", "The rest of the states lies in shells that aren't named, such as most elements' outer s, or in no orbital, as between the atoms. Most metals' empty p shells aren't projected on, so their neighbours' counts and shares take in part of that weight.", "These states are calculated without spin–orbit coupling, which would split Pb 6p.", "The remaining notes are on the crystal's structure and ground state.", "The gap of a halide in r²SCAN+rVV10 is typically 25 to 35% too narrow, by our tests."], "structure": {"cell": {"a": 6.732, "b": 8.212, "c": 6.426, "beta": 93.48}, "sites": [["Pb", "1a", 0, 0, 0], ["Ga", "2l", 0.5, 0.247, 0.5], ["Zr", "1b", 0, 0.5, 0], ["Cl", "2m", 0.2528, 0, 0.3731], ["Cl", "2n", 0.1857, 0.5, 0.334], ["Cl", "4o", 0.227, 0.2824, 0.8764]], "relaxed_in": "r²SCAN+rVV10", "starting_structure": "a calculated one from the Alexandria database"}, "values": {"filled_shells": {"Pb 6s": {"electrons_per_atom": 2.0, "centre_eV": -6.96, "lower_mark_eV": -8.4, "upper_mark_eV": -1.6}, "Pb 6p": {"electrons_per_atom": 1.2, "centre_eV": null, "lower_mark_eV": null, "upper_mark_eV": -2.4}, "Ga 4s": {"electrons_per_atom": 1.9, "centre_eV": -2.58, "lower_mark_eV": -5.1, "upper_mark_eV": -0.2}, "Ga 4p": {"electrons_per_atom": 0.8, "centre_eV": null, "lower_mark_eV": null, "upper_mark_eV": -1.5}, "Zr 4d": {"electrons_per_atom": 2.4, "centre_eV": null, "lower_mark_eV": null, "upper_mark_eV": -2.2}, "Cl 3p": {"electrons_per_atom": 5.4, "centre_eV": -2.92, "lower_mark_eV": -4.5, "upper_mark_eV": -1.6}}, "shares_within_0.3_eV_of_the_valence_band_top_percent": {"Cl 3p": 48, "Ga 4s": 44, "Ga 4p": 3, "Zr 4d": 2, "the rest": 2}, "shares_within_0.3_eV_of_the_conduction_band_bottom_percent": {"Zr 4d": 78, "Cl 3p": 11, "Ga 4p": 5, "Pb 6p": 4, "the rest": 3}, "shares_of_the_highest_filled_state_percent": {"Cl 3p": 53, "Ga 4s": 42, "Ga 4p": 3, "the rest": 2}, "shares_of_the_lowest_empty_state_percent": {"Zr 4d": 80, "Ga 4p": 7, "Cl 3p": 6, "Pb 6p": 5, "the rest": 2}}, "ground_state": {"method": "r²SCAN+rVV10", "program": "our DFT code", "energy_above_hull_meV_per_atom": 100, "magnetic_order": "none"}, "notes_on_the_results": {"notes": ["Part of Pb 6p lies far down, among the s bands, which pull its lower mark down to −15.2 eV, and can pull its centre too, which comes out at −5.29 eV, so neither is given as a value.", "Part of Ga 4p lies far down, among the s bands, which pull its lower mark down to −15.0 eV, and can pull its centre too, which comes out at −5.32 eV, so neither is given as a value.", "Part of Zr 4d lies far down, among the s bands, which pull its lower mark down to −13.0 eV, and can pull its centre too, which comes out at −4.57 eV, so neither is given as a value."]}, "run_times": {"this_property": ["Our DFT code, r²SCAN+rVV10 single point with density of states (12 atoms, 48 k-points, 567-point k-mesh for the density of states): 50 s on 16 vCPUs (Intel Xeon)."]}}